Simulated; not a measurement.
{"formula": "ZrTi2Ga4", "space_group": "I4/mmm", "property": "shifts of the vibrations at Γ with pressure", "method": {"name": "harmonic modes at Γ, from force constants by perturbation theory in r²SCAN, in cells with 2% less and more volume, with the shape and atoms relaxed", "program": "The DFT code, with our own scripts for the modes and their slopes", "known_error": "In our only test on a metal, Sb, the slope was nearly twice the measured one, while in 14 insulators without moments, half of 62 measured slopes, all under 10 cm⁻¹ per GPa, were met within 0.4."}, "notes": ["A Grüneisen parameter is −d ln ν/d ln V, and a slope is that times the frequency over the bulk modulus, both at zero pressure and 0 K.", "In our tests, two codes' Grüneisen parameters differed by up to 0.15 for lines above 170 cm⁻¹, and mostly by up to 0.4 for those from 90 to 150, and none under 90 was compared. For a line near 90 cm⁻¹ that pressure softens fast, they were −5.9 and −4.4.", "In our tests on 20 non-magnetic metals in r²SCAN, 1.5 times the k-points along each axis changed the highest line's Grüneisen parameter by 3% or less in 18, and by 10 and 14% in the other two.", "The k-points can move a metal's low modes far: in our tests a denser mesh raised one by half in one metal, and made a large imaginary one real in another."], "caution": "Some of these results are doubtful; see the notes after them.", "values": {"highest_mode_slope_cm-1_per_GPa": 4.8, "highest_mode_gruneisen_parameter": 1.77, "least_gruneisen_parameter_of_modes_from_50_cm-1": 1.3, "modes": [{"frequency_cm-1": 87, "symmetry": "Eg", "allowed_in": "Raman", "gruneisen_parameter": 2.2, "slope_cm-1_per_GPa": 1.6, "kinetic_energy_and_motion": "Ga 78%, Ti 22%"}, {"frequency_cm-1": 103, "symmetry": "B1u", "allowed_in": "neither Raman nor infrared", "gruneisen_parameter": 1.7, "slope_cm-1_per_GPa": 1.4, "kinetic_energy_and_motion": "Ga 100%"}, {"frequency_cm-1": 105, "symmetry": "A2u", "allowed_in": "infrared", "gruneisen_parameter": 3.6, "slope_cm-1_per_GPa": 3.1, "kinetic_energy_and_motion": "Zr 78%, Ga 22%"}, {"frequency_cm-1": 130, "symmetry": "B2g", "allowed_in": "Raman", "gruneisen_parameter": 1.3, "slope_cm-1_per_GPa": 1.4, "kinetic_energy_and_motion": "Ga 100%"}, {"frequency_cm-1": 143, "symmetry": "Eu", "allowed_in": "infrared", "gruneisen_parameter": 1.5, "slope_cm-1_per_GPa": 1.8, "kinetic_energy_and_motion": "Zr 46%, Ga 30%, Ti 24%"}, {"frequency_cm-1": 172, "symmetry": "A2g", "allowed_in": "neither Raman nor infrared", "gruneisen_parameter": 1.6, "slope_cm-1_per_GPa": 2.3, "kinetic_energy_and_motion": "Ga 100%"}, {"frequency_cm-1": 211, "symmetry": "Eu", "allowed_in": "infrared", "gruneisen_parameter": 1.5, "slope_cm-1_per_GPa": 2.6, "kinetic_energy_and_motion": "Ga 58%, Zr 34%"}, {"frequency_cm-1": 214, "symmetry": "A1g", "allowed_in": "Raman", "gruneisen_parameter": 1.54, "slope_cm-1_per_GPa": 2.7, "kinetic_energy_and_motion": "Ga 100%"}, {"frequency_cm-1": 217, "symmetry": "A2u", "allowed_in": "infrared", "gruneisen_parameter": 1.53, "slope_cm-1_per_GPa": 2.7, "kinetic_energy_and_motion": "Ti 79%, Ga 18%"}, {"frequency_cm-1": 221, "symmetry": "B1g", "allowed_in": "Raman", "gruneisen_parameter": 1.47, "slope_cm-1_per_GPa": 2.6, "kinetic_energy_and_motion": "Ga 76%, Ti 24%"}, {"frequency_cm-1": 259, "symmetry": "Eg", "allowed_in": "Raman", "gruneisen_parameter": 1.76, "slope_cm-1_per_GPa": 3.7, "kinetic_energy_and_motion": "Ti 78%, Ga 22%"}, {"frequency_cm-1": 287, "symmetry": "Eu", "allowed_in": "infrared", "gruneisen_parameter": 1.73, "slope_cm-1_per_GPa": 4.1, "kinetic_energy_and_motion": "Ga 52%, Ti 48%"}, {"frequency_cm-1": 329, "symmetry": "B1g", "allowed_in": "Raman", "gruneisen_parameter": 1.77, "slope_cm-1_per_GPa": 4.8, "kinetic_energy_and_motion": "Ti 76%, Ga 24%"}], "bulk_modulus_GPa": 122, "percent_change_of_axes_for_1_percent_of_volume": {"a": 0.28, "c": 0.43}}, "structure": {"cell": {"a": 6.524, "c": 5.438}, "sites": [["Zr", "2a", 0, 0, 0], ["Ti", "4d", 0, 0.5, 0.25], ["Ga", "8h", 0.3051, 0.3051, 0]], "relaxed_in": "r²SCAN", "starting_structure": "a calculated one from the Materials Project"}, "ground_state": {"method": "r²SCAN", "program": "dft", "energy_above_hull_meV_per_atom": 0, "magnetic_order": "none"}, "notes_on_the_results": {"notes": ["If it's really a metal, free electrons largely hide the infrared lines.", "A separate calculation of its harmonic spectrum, by frozen waves, found no imaginary mode at its own wavevectors."]}, "run_times": {"this_property": ["r²SCAN relaxation in a fixed cell, 5 runs (7 atoms, 9×9×9 k-mesh): from 6 s to 8 s (both of those: 1 step) on 16 vCPUs (AMD EPYC), summing to 34 s.", "r²SCAN DFPT Γ-point phonons with their ground state, 3 runs (7 atoms, 9×9×9 k-mesh): 5.2 to 5.7 min each on 16 vCPUs (AMD EPYC), summing to 16 min.", "Together these used 4.5 vCPU-hours."]}}